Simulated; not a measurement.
{"formula": "NbCoNiGa", "space_group": "F-43m", "property": "magnetocrystalline anisotropy and orbital moments", "method": {"name": "r²SCAN with spin–orbit coupling, in the projected form, by second variation, summed by tetrahedra", "program": "dft", "known_error": "On 20 ferromagnetic metals in our tests, given their measured structures and orders, it had the measured easy direction for 16 and the anisotropy constant within a factor of two for 10, but another order can reverse its sign. r²SCAN has no unique form for spins that can tilt. On 60 random magnets with small cells, in the DFT code but with smearing, older PAW data and coarser k-meshes, the spin–orbit part in its multicollinear form, which we trust less, differed from the projected form's by a median of 21%, and had the other sign for 6. In the projected form, second variation came within 10% of self-consistent runs for 56 of the 58 of those that had both."}, "notes": ["In the calculated order, spins are opposed in half of the Co–Co pairs at 4.21 Å and in all at 5.95 Å. The real crystal's pattern can be another.", "The anisotropy is for 0 K, and includes the dipolar energy. We haven't tested the orbital moments against measurements.", "The remaining notes are on the crystal's structure and ground state.", "r²SCAN puts the magnetic metals Cr, Fe and Co too low in energy beside many of their compounds, so one that has been made can seem unstable, most of all where that element is among its competing phases.", "r²SCAN can give a metal moments that are too large, or that the real one lacks, and can choose the wrong order."], "caution": "The crystal's structure or ground state is in some doubt; see the notes after the results.", "structure": {"cell": {"a": 5.949}, "sites": [["Nb", "4a", 0, 0, 0], ["Co", "4c", 0.25, 0.25, 0.25], ["Ni", "4d", 0.75, 0.75, 0.75], ["Ga", "4b", 0.5, 0.5, 0.5]], "relaxed_in": "r²SCAN", "starting_structure": "a calculated one from the Alexandria database"}, "values": {"anisotropy_constant_MJ_per_m3": -0.3, "anisotropy_energy_meV_per_magnetic_atom": -0.097, "easy_plane_at_right_angles_to": "[1 −1 −1]", "direction_is_clear_of_the_k_point_error": true, "orbital_moments_μB": {"spins along [1 −1 −1]": {"Co": 0.049, "Ni": 0.008}, "spins along [110]": {"Co": 0.054, "Ni": 0.006}}}, "ground_state": {"method": "r²SCAN", "program": "dft", "energy_above_hull_meV_per_atom": 63, "magnetic_order": "antiferromagnetic"}, "notes_on_the_results": {"notes": ["Spin–orbit coupling is added to the collinear state by second variation. In r²SCAN the spin moments within atomic spheres are Co ±1.47, Ni ±0.13 μB.", "The spins lie in the plane at right angles to [1 −1 −1]. Along [1 −1 −1] they cost 0.097 meV per magnetic atom more, so K = −0.296 MJ/m³, to within about 0.041 from the k-points and how they are summed. The order has less symmetry than the crystal, and this is for the domain whose spins are reversed by the shortest step along [011] and kept by that along [101].", "In meV per magnetic atom, the energy along [110] less that along [1 −1 −1] is made of −0.095 from spin–orbit coupling in second variation with smearing, +0.010 from removing the smearing and −0.012 from the dipolar fields between the atoms (without a sample's shape). Half the change in each element's spin–orbit energy is Nb +0.003, Co −0.086, Ni −0.022, Ga +0.012. That splits what two elements cause together equally between them, and would add up to the first part if second order were exact.", "Orbital moments are means over a site's atoms, projected on orthogonalised (Löwdin) atomic orbitals, in second variation, and positive where parallel to the atom's spin.", "The dipolar part is summed over the spin density of the run without spin–orbit coupling. It leaves out each atom's field on itself, taking an atom to be all the points that lie nearest to it.", "In its projected form, r²SCAN sees the spin density only along the direction that is being tested, so a tilt of the spins away from that direction has no exchange field.", "The finest k-mesh has 3,136 points. The directions' energies are summed on it by tetrahedra, which have no smearing but converge more slowly with the k-mesh. The density, the spin and orbital moments and the elements' shares have a Gaussian smearing of 0.1 eV. The PAW data and the cutoff, of 561 eV, are the defaults of the DFT code.", "The remaining notes are on the crystal's structure and ground state.", "The crystal's relaxation began in space group I-4m2 with 4 atoms in the primitive cell, and ended within 0.03 Å of the higher symmetry of space group F-43m.", "In its magnetic order, a distortion strains the crystal by up to 0.5% and shifts atoms by up to 0.03 Å, which is averaged out in the structure that is given."]}, "run_times": {"this_property": ["r²SCAN single point (8 atoms, 392 k-points, spin-polarised): 26 s on 4 vCPUs (Intel Xeon).", "NumPy and SciPy, dipolar sum over the spin density: 3 s on 4 vCPUs (Intel Xeon).", "r²SCAN single point with force-theorem magnetic anisotropy, continued from the converged state, 2 runs (8 atoms, 392 k-points, spin-polarised): 66 s and 4.9 min (3,136-point k-mesh for the non-self-consistent bands) on 4 vCPUs (Intel Xeon).", "Together these used 26 vCPU-minutes."]}}